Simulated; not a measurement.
{"formula": "Li5CuS3", "space_group": "C2/c", "property": "spin–orbit splittings at the band edges", "method": {"name": "r²SCAN with spin–orbit coupling", "program": "dft", "known_error": "In our tests on 11 semiconductors with no atom heavier than tellurium, r²SCAN's split-off energies were typically 5% under the measured ones (in Carrier and Wei, arXiv:cond-mat/0403409), while its gaps are usually too narrow, and its spin splittings have had only one test against measurement (Sakano et al., arXiv:1205.3005)."}, "notes": ["The bands, and so the gap, were made self-consistent with spin–orbit coupling, with no atom moved.", "The crystal has an inversion, which with time reversal keeps every level twofold, so no band's spins are split.", "The remaining notes are on the crystal's structure and ground state.", "r²SCAN puts Cu's and Ag's filled d levels too high, so such a compound's gap is typically 0.6 to 1.1 eV too narrow, and can close."], "values": {"r²SCAN_gap_without_the_coupling_eV": 2.57, "r²SCAN_gap_with_the_coupling_eV": 2.56, "valence_top_at": "Γ", "conduction_bottom_at": "Γ", "valence_spin_splitting_meV": 0, "valence_spin_splitting_coefficient_α_eV_Å": 0, "conduction_spin_splitting_meV": 0, "conduction_spin_splitting_coefficient_α_eV_Å": 0}, "structure": {"cell": {"a": 12.591, "b": 5.635, "c": 7.971, "beta": 108.45}, "sites": [["Li", "4e", 0, 0.2476, 0.25], ["Li", "8f", 0.1647, 0.2503, 0.0801], ["Li", "8f", 0.1646, 0.25, 0.5846], ["Cu", "4e", 0, 0.7409, 0.25], ["S", "4a", 0, 0, 0], ["S", "8f", 0.1648, 0.497, 0.8324]], "relaxed_in": "r²SCAN", "starting_structure": "a calculated one from the Alexandria database"}, "ground_state": {"method": "r²SCAN", "program": "dft", "energy_above_hull_meV_per_atom": 15, "magnetic_order": "none"}, "notes_on_the_results": {"notes": ["Without the coupling, the valence edge at Γ has three levels within 105 meV. With it, the second pair of levels there lies 93 meV lower than the first, and the third 119 meV lower. The closest fit to one threefold level has a split-off energy of 45 meV. That doesn't count as a value, since unrelated levels can fit so small an energy by chance.", "Without the coupling, the conduction edge isn't a threefold level that lies clear of the other bands, so it gets no split-off energy."]}, "run_times": {"this_property": ["r²SCAN+SOC single point with band energies (18 atoms, 36 k-points, with a search for the band edges over many further k-points): 15 s on 16 vCPUs (AMD EPYC)."]}}